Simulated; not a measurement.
{"property": "energy of a planar fault", "host": "Si", "host_structure": "diamond-cubic", "fault": "inclusion of four hexagonally stacked layers on (1 1 1)", "series": ["The inclusion of four hexagonally stacked layers on (1 1 1) in diamond-cubic crystals", "Planar faults in diamond-cubic Si"], "definition": "The energy is the excess over the perfect crystal, for each unit of the fault's area. The energy is the whole inclusion's, with both its faces.", "method": "r²SCAN, with plane waves and PAW, in a periodic cell of 32 atoms with no vacuum, and one fault in its 50 Å. The stacking defines the structure, so none was searched for. The atoms and the cell relaxed along the normal, keeping the threefold symmetry. The plane waves faded out smoothly about a cutoff of 300 eV, with Gaussian smearing of 0.01 eV, and energies are taken to zero width. It was relaxed on 7×7×1 k-points, and its energy is on 12×12×1. The DFT code's search for lower electronic states ran on each final structure, and included magnetic ones. HSE06, PBEsol and LDA repeated it as single points on r²SCAN's structures, at 300, 300 and 300 eV. The structures were scaled by 0.998 for PBEsol and 0.992 for LDA, which brings the pure host to that functional's own volume. HSE06 took the coarser mesh, and its energies add r²SCAN's change from that to the finer one. TASK gave band edges alone. There is no spin–orbit coupling, and no vibration or temperature. Neighbours are listed out to 2.88 Å, or to 1.22 times the nearest one's distance if that is more.", "known_errors": "Against measured intrinsic, I2 and single Shockley faults in 20 semiconductors, the median error was 10% (6 mJ/m²) in r²SCAN, 11% in HSE06, 18% in PBEsol and 29% in LDA. r²SCAN missed by a factor of 1.7 to 4.6 in ZnO, where it was low, and in GaN, InN, BeO, ZnS and ZnSe, where it was high. Other stackings' energies weren't checked. Cells half as long again moved 14 faults' energies by 1.2 mJ/m² (0.5%) on average, and at most by 9 (2.5%).", "fault_energy_mJ_per_m2": {"r2SCAN": 122, "HSE06": 117, "PBEsol": 84.9, "LDA": 89.1}, "agreement": "The methods agree on the sign. They span 37.1, or 36% of their mean size.", "band_edges": {"about": "These are one-electron levels of the repeated cell, with no exciton. Each shift is from the perfect crystal's edge, aligned by the atoms' potentials midway between faults, and a narrowing over the gap means that the bands overlap. r²SCAN looked for the edges at the crystal's valleys and along lines of the plane's zone, and the other functionals took its best k-points, which are in the cell's first two reciprocal vectors. A share is a level's within 7 Å of a fault's middle, where 31% of the atoms lie. A level that the fault binds weakly or repels depends on the faults' spacing. A shift away from the gap comes from the repetition, and a lone fault has none. Against 12 measured falls of an exciton's energy at stacking faults, HSE06's narrowing had a median error of 23% (0.03 eV). It was within 15% for six of seven faults in 4H-SiC and 78% too large for the (4,1) fault, and 31 to 52% too small in GaN, ZnO and GaAs. Other boundaries' levels weren't checked. Cells half as long again moved five narrowings by 0.02 eV (14%) on average, and more than doubled 3C-SiC's, which is polar.", "HSE06": {"perfect_gap_eV": 1.139, "narrowing_eV": 0.1, "last_filled_level": {"shift_eV": 0.142, "share_near_a_fault": 0.86, "k_in_the_plane": [0.0, 0.0]}, "first_empty_level": {"shift_eV": 0.041, "share_near_a_fault": 0.12, "k_in_the_plane": [0.417, 0.0]}}, "r2SCAN": {"perfect_gap_eV": 0.774, "narrowing_eV": 0.093, "last_filled_level": {"shift_eV": 0.134, "share_near_a_fault": 0.85, "k_in_the_plane": [0.0, 0.0]}, "first_empty_level": {"shift_eV": 0.04, "share_near_a_fault": 0.12, "k_in_the_plane": [0.417, 0.0]}}, "TASK": {"perfect_gap_eV": 1.02, "narrowing_eV": 0.088, "last_filled_level": {"shift_eV": 0.135, "share_near_a_fault": 0.83, "k_in_the_plane": [0.0, 0.0]}, "first_empty_level": {"shift_eV": 0.047, "share_near_a_fault": 0.09, "k_in_the_plane": [0.417, 0.0]}}, "agreement_on_the_narrowing": "The methods agree on the sign. They span 0.012, or 13% of their mean size."}, "at_the_fault_r2SCAN": {"energy_for_each_cell_of_the_plane_meV": 97.9, "area_of_that_cell_ang2": 12.84, "on_the_coarser_mesh_mJ_per_m2": 125, "expansion_along_the_normal_ang": 0.086, "before_relaxing_mJ_per_m2": 130, "layers_by_cubic_or_hexagonal_stacking": "cccccchhhhcccccc", "nearest_inequivalent_atoms": [{"element": "Si", "height_ang": -3.56, "stacking": "hexagonal", "neighbours_ang": "3 Si at 2.360, 1 Si at 2.374", "bader_charge_e": 0.0}, {"element": "Si", "height_ang": -2.77, "stacking": "hexagonal", "neighbours_ang": "3 Si at 2.360, 1 Si at 2.372", "bader_charge_e": 0.0}, {"element": "Si", "height_ang": -0.4, "stacking": "hexagonal", "neighbours_ang": "3 Si at 2.360, 1 Si at 2.372", "bader_charge_e": 0.0}]}, "perfect_crystal_r2SCAN": {"space_group": "Fd-3m (227)", "unstrained_cell_to_which_the_indices_refer": {"a_ang": 5.444, "b_ang": 5.444, "c_ang": 5.444, "alpha": 90.0, "beta": 90.0, "gamma": 90.0}, "bulk_modulus_at_fixed_shape_and_sites_GPa": 97, "unstrained_gap_eV": 0.77, "atoms": [{"element": "Si", "neighbours_ang": "4 Si at 2.358", "bader_charge_e": 0.0}]}, "structure_r2SCAN": {"space_group": "P-3m1 (164)", "cell_ang": [[3.85, 0.0, 0.0], [1.925, 3.334, 0.0], [0.0, 0.0, 50.38]], "atoms_ang": ["Si 0.000 0.000 -0.043", "Si 0.000 0.000 2.315", "Si 3.850 2.223 3.100", "Si 3.850 2.223 5.458", "Si 1.925 1.111 6.243", "Si 1.925 1.111 8.601", "Si 0.000 0.000 9.386", "Si 0.000 0.000 11.744", "Si 3.850 2.223 12.529", "Si 3.850 2.223 14.887", "Si 1.925 1.111 15.672", "Si 1.925 1.111 18.028", "Si 0.000 0.000 18.817", "Si 0.000 0.000 21.192", "Si 1.925 1.111 21.985", "Si 1.925 1.111 24.357", "Si 0.000 0.000 25.151", "Si 0.000 0.000 27.524", "Si 1.925 1.111 28.317", "Si 1.925 1.111 30.691", "Si 0.000 0.000 31.481", "Si 0.000 0.000 33.837", "Si 3.850 2.223 34.622", "Si 3.850 2.223 36.979", "Si 1.925 1.111 37.764", "Si 1.925 1.111 40.122", "Si 0.000 0.000 40.908", "Si 0.000 0.000 43.265", "Si 3.850 2.223 44.051", "Si 3.850 2.223 46.408", "Si 1.925 1.111 47.194", "Si 1.925 1.111 49.552"]}, "run_times": ["r²SCAN relaxation of the perfect crystal, in the DFT code (2 atoms): 6 s on 8 vCPUs (AMD EPYC).", "r²SCAN relaxation of a fault, with single points of it and of the perfect crystal, in the DFT code (32 atoms): 80 s on 16 vCPUs (AMD EPYC).", "HSE06 single points on r²SCAN's structures, in the DFT code (32 atoms): 20 s on one H200.", "PBEsol search for the perfect crystal's volume, in the DFT code (2 atoms): 4 s on 8 vCPUs (AMD EPYC).", "PBEsol single points on r²SCAN's structures, in the DFT code (32 atoms): 43 s on 16 vCPUs (AMD EPYC).", "LDA search for the perfect crystal's volume, in the DFT code (2 atoms): 4 s on 8 vCPUs (AMD EPYC).", "LDA single points on r²SCAN's structures, in the DFT code (32 atoms): 32 s on 16 vCPUs (AMD EPYC).", "TASK single points on r²SCAN's structures, in the DFT code (32 atoms): 75 s on 16 vCPUs (AMD EPYC)."]}